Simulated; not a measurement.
{"formula": "Y3Cu4Ge2Si2", "space_group": "Immm", "property": "orbital make-up of the electronic states", "method": {"name": "r²SCAN, with Löwdin's projections of the states", "program": "our DFT code", "known_error": "In our tests on 61 crystals, our DFT code and VASP agreed within 0.05 eV on a centre and 1 point on a share nine times in ten, but another choice of orbitals often changes a share by 10 to 60% of itself, and typically moves a centre by 0.1 eV, or by 0.3 for an early metal's d and 0.7 for a metal's p."}, "notes": ["Our DFT code projects the states on free atoms' orbitals, made orthogonal by Löwdin's method, and our own script averages over energy, so counts and shares are approximate.", "A shell's centre is the mean energy of the middle 80% of its filled states, over all its element's atoms, and its marks are the means around their 10% and 90% points. Its count includes its share of the bonds, so a formally empty shell has one too.", "Energies are from the Fermi level, and states are counted down to −12 eV, or −17 for Y 4d, Ge 4s, Ge 4p and Si 3p. A shell may have gaps between its marks, so its centre is a mean and needn't be a level. Weight in a distant band can pull a mark far out, and the centre too.", "Densities of states are of both spins, and are converged to about 5%, except beside narrow peaks and in dips. Those at the Fermi level are averaged over about 0.1 eV, so beside a steep edge they take in its tail.", "The rest of the states lies in shells that aren't named, such as most elements' outer s, or in no orbital, as between the atoms. Most metals' empty p shells aren't projected on, so their neighbours' counts and shares take in part of that weight.", "The d shell of Y is wide enough to take in part of the neighbours' states, so its weight in the filled states and at the Fermi level can be too high."], "values": {"filled_shells": {"Y 4d": {"electrons_per_atom": 2.2, "centre_eV": -2.7, "lower_mark_eV": -7.7, "upper_mark_eV": -0.5}, "Cu 3d": {"electrons_per_atom": 9.7, "centre_eV": -3.34, "lower_mark_eV": -4.2, "upper_mark_eV": -2.2}, "Ge 4s": {"electrons_per_atom": 1.4, "centre_eV": -8.94, "lower_mark_eV": -10.2, "upper_mark_eV": -3.9}, "Ge 4p": {"electrons_per_atom": 3.4, "centre_eV": -2.93, "lower_mark_eV": -5.5, "upper_mark_eV": -0.7}, "Si 3p": {"electrons_per_atom": 3.2, "centre_eV": -2.94, "lower_mark_eV": -5.8, "upper_mark_eV": -1.0}}, "states_at_the_fermi_level_per_eV_per_atom": 0.2, "mean_states_per_eV_per_atom_in_ranges_from_the_fermi_level": {"−1.5 to 0 eV": 0.51, "−0.3 to 0 eV": 0.27, "0 to 0.3 eV": 0.16, "0 to 1.5 eV": 0.26}, "shares_at_the_fermi_level_percent": {"Y 4d": 45, "Ge 4p": 23, "Cu 3d": 15, "Si 3p": 9, "Ge 4s": 1, "the rest": 7}, "states_at_the_fermi_level_per_eV_per_atom_of_its_element": {"Y 4d": 0.33, "Cu 3d": 0.083, "Ge 4s": 0.015, "Ge 4p": 0.25, "Si 3p": 0.1}}, "structure": {"cell": {"a": 4.177, "b": 6.571, "c": 13.77}, "sites": [["Y", "2a", 0, 0, 0], ["Y", "4j", 0.5, 0, 0.3689], ["Cu", "8l", 0, 0.3119, 0.3376], ["Ge", "4i", 0, 0, 0.2165], ["Si", "4h", 0, 0.1825, 0.5]], "relaxed_in": "r²SCAN", "starting_structure": "a calculated one from the Open Quantum Materials Database"}, "ground_state": {"method": "r²SCAN", "program": "our DFT code", "energy_above_hull_meV_per_atom": 27, "magnetic_order": "none"}, "notes_on_the_results": {"notes": ["Within 1.5 eV of the Fermi level the density of states, per eV and atom and averaged over about 0.1 eV, is highest (0.78) at −1.25 eV. Within 1.5 eV of the Fermi level it is lowest (0.14) at +0.30 eV."]}, "run_times": {"this_property": ["Our DFT code, r²SCAN single point with density of states (11 atoms, 9×9×9 k-mesh, 17×17×17 k-mesh for the density of states): 42 s on 16 vCPUs (AMD EPYC)."]}}